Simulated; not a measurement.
{"formula": "Mo3Ir", "space_group": "Pm-3n", "property": "core-level shift in X-ray photoemission", "of": {"line": "Mo 3d", "reference": "molybdenum, in space group 229"}, "method": {"name": "r²SCAN without spin–orbit coupling, with a core electron lifted to the Fermi level on one atom in a supercell of 32 atoms, and the valence electrons relaxed (ΔSCF). Our own script subtracts the reference crystal's result", "program": "VASP 6.6.1", "known_error": "In our tests on 43 lines of metals it missed the measured shifts by 0.3 eV on average, and Pd's and Pt's in intermetallics were about 0.6 too high."}, "notes": ["A positive shift is a higher binding energy than the reference's. The initial-state part is from the level's depth in the ground state, and the screening part is positive where the hole is screened less well than in the reference. Satellites, vibrations and surfaces are left out.", "The level's depth is from the crystal's own cell, and the screening part from two runs of the supercell with the same settings, with the hole and without. There the hole's atom is a species of its own, and the others may have softer PAW files.", "The reference was calculated at its measured structure."], "values": {"binding_energy_from_the_fermi_level_eV": 227.65, "binding_energy_shift_eV": -0.25, "initial_state_part_eV": -0.02, "screening_part_eV": -0.23, "counted_from": "the Fermi level", "reference_counted_from": "the Fermi level"}, "structure": {"cell": {"a": 4.967}, "sites": [["Mo", "6c", 0.25, 0, 0.5], ["Ir", "2a", 0, 0, 0]], "relaxed_in": "r²SCAN", "starting_structure": "a calculated one from the Materials Project"}, "ground_state": {"method": "r²SCAN", "program": "our DFT code", "energy_above_hull_meV_per_atom": 75, "magnetic_order": "none"}, "run_times": {"this_property": ["VASP, r²SCAN ground state with its core levels, 2 runs: 26 s (1 atom, 24×24×24 k-mesh) and 37 s (8 atoms, 686 k-points) on 16 vCPUs.", "VASP, r²SCAN ΔSCF core-level binding energy from a ground state and a core-hole run, 2 runs (4×4×4 k-mesh): 4.3 min (27 atoms) and 10 min (32 atoms) on 16 vCPUs.", "Together these used 4.1 vCPU-hours.", "Its runs, timed or not, include those on its reference."]}}